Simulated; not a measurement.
{"formula": "Pd8SnSi2", "space_group": "C2/m", "property": "band gap", "method": {"name": "HSE06, without phonons or spin–orbit coupling", "program": "dft", "known_error": "In our tests HSE06 closed several narrow gaps, of up to 0.3 eV, and an optical one of 0.75 eV. A zero can also be false where the real crystal has a lower symmetry."}, "structure": {"cell": {"a": 14.762, "b": 3.893, "c": 6.228, "beta": 110.69}, "sites": [["Pd", "4i", 0.096, 0, 0.4777], ["Pd", "4i", 0.1777, 0, 0.9548], ["Pd", "4i", 0.3025, 0, 0.6889], ["Pd", "4i", 0.4636, 0, 0.2511], ["Sn", "2a", 0, 0, 0], ["Si", "4i", 0.3113, 0, 0.3101]], "relaxed_in": "r²SCAN", "starting_structure": "a calculated one from the Alexandria database"}, "values": {"band_gap_eV": 0.0, "band_gap_with_spin_orbit_eV": null}, "ground_state": {"method": "r²SCAN", "program": "dft", "energy_above_hull_meV_per_atom": 39, "band_gap_eV": 0.0, "band_gap_with_spin_orbit_eV": 0.0, "magnetic_order": "none"}, "notes_on_the_results": {"notes": ["HSE06 with spin–orbit coupling wasn't run, since so plain a metal would have no gap with it either."]}, "run_times": {"this_property": ["HSE06 single point with band energies (11 atoms, 135 k-points, bands at 12 k-points): 58 s on 16 vCPUs (AMD EPYC)."]}}